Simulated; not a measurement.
{"formula": "Cs2USe3", "space_group": "C2/m", "property": "magnetic ground state among collinear orders", "method": {"name": "r²SCAN+rVV10", "program": "dft", "known_error": "On compounds of Ce, Yb and the actinides in our tests, it told rightly whether a magnet has a net moment or is an antiferromagnet in 29 of 41, and gave moments to 30 of 43 that have no magnetic order. Its competing phases and elements may have used any of our builds. Put on one zero, their energies agreed within 0.13 meV per atom in nine of ten, but about one magnetic run in fifty ended in another state."}, "notes": ["The moments are spins alone, and a site's is that within a sphere whose radius is about 0.4 of its atom's shortest bond.", "The values with spin–orbit coupling rest on a further run, with no atom moved and the spins started along c. All the others leave it out. A small change in an actinide's spin doesn't show that the coupling matters little.", "A partly filled 5f shell has several states in r²SCAN, and a calculation can end in one that is up to 0.1 eV per atom above the lowest, with another gap and another ranking of the magnetic orders.", "The moments on uranium are the spins alone, without the orbital moment, which opposes the spin and is usually as large or larger. The real moments on uranium, and their order, may be quite different, or they may vanish.", "The fillings of the 5f orbitals in these states weren't compared, so some of the difference between them may not be a coupling of the spins.", "r²SCAN puts the filled 5f levels of uranium too high and the empty ones too low, so the real gap may be much wider than r²SCAN's."], "caution": "Some of these results are doubtful; see the notes after them.", "structure": {"cell": {"a": 7.761, "b": 13.379, "c": 8.752, "beta": 107.41}, "sites": [["Cs", "2a", 0, 0, 0], ["Cs", "2d", 0, 0.5, 0.5], ["Cs", "4g", 0, 0.3531, 0], ["U", "4h", 0, 0.1681, 0.5], ["Se", "4i", 0.1723, 0, 0.6898], ["Se", "8j", 0.2342, 0.1975, 0.3016]], "relaxed_in": "r²SCAN+rVV10", "starting_structure": "a guess, made by putting other elements into another crystal's structure, and relaxing or resizing it with learned potentials"}, "values": {"magnetic_order": "antiferromagnetic", "kind_of_order_is_decided_in_this_method": true, "net_moment_μB_per_formula_unit": 0.0, "site_moments_μB": {"U": [2.01, -2.01]}, "with_spin_orbit": {"sizes_of_spin_moments_μB": {"U": 1.86}}, "without_it_on_the_same_k_points": {"sizes_of_spin_moments_μB": {"U": 2.01}}, "list_of_orders": [{"order": "the ground state's order (spins opposed in all of the U–U pairs at 4.43 Å, all at 4.47 Å and all at 8.78 Å)", "energy_meV_per_magnetic_atom": -62}, {"order": "spins opposed in all of the U–U pairs at 4.43 Å, all at 4.47 Å and none at 8.78 Å", "energy_meV_per_magnetic_atom": -62}, {"order": "spins opposed in half of the U–U pairs at 4.43 Å, all at 4.47 Å and half at 8.78 Å", "energy_meV_per_magnetic_atom": -61}, {"order": "spins opposed in none of the U–U pairs at 4.43 Å, all at 4.47 Å and none at 8.78 Å", "energy_meV_per_magnetic_atom": -53}, {"order": "parallel spins", "energy_meV_per_magnetic_atom": 0}]}, "ground_state": {"method": "r²SCAN+rVV10", "program": "dft", "energy_above_hull_meV_per_atom": 0}, "notes_on_the_results": {"notes": ["By their coarse meshes of k-points, the list's energies can be several meV off.", "Spins are opposed in all of the U–U pairs at 4.46 Å and in all at 4.50 Å. The spins form alternating (010) layers, 2.2 to 4.5 Å apart.", "This is the lowest state found from 11 collinear starts. The list's distances and energies, per U, are from rougher runs with fewer k-points, on the structure relaxed from parallel spins. With the two compared states relaxed and with the full k-points, this state lies 67 meV per U below parallel spins. The list leaves out further states, from −53 up. In the list, the state at 0 is a metal."]}}